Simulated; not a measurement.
{"formula": "Y2InC", "space_group": "R-3m", "property": "optical response and colour of a metal", "method": {"name": "r²SCAN", "program": "dft", "known_error": "In our tests on 21 metals, its reflectance near 633 nm missed the measured one by 4 percentage points in the median, but by 19 to 28 in copper, TiN and AuAl₂, and in an earlier test by 38 in VN."}, "notes": ["The spectrum is that of independent particles, without local fields or spin–orbit coupling. The free electrons' damping isn't calculated, but taken as 0.1 eV. The transitions between bands are smeared by 0.1 eV, and their lifetimes, which would smooth peaks and dips, are left out.", "A reflectance is a flat surface's at normal incidence, and the colour is that of its mirror reflection in daylight. They and ε are means over polarisations. The film is free-standing and has that mean ε, and the sunlight is AM1.5G. The sphere is far smaller than the wavelength, and a value for a range is a mean over photon energy.", "The lowest plasmon is taken as the first energy at which ε₁ rises through zero with an ε₂ under 2, or under 5 if that zero is sharp. The strongest peak of energy loss can lie far higher. Over 8 eV ε₁ often grazes zero, so the plasmon can be many eV wide, and another zero could have counted. Its energy hasn't been tested against measurement."], "structure": {"cell": {"a": 3.613, "c": 24.279}, "sites": [["Y", "6c", 0, 0, 0.2224], ["In", "3a", 0, 0, 0], ["C", "3b", 0, 0, 0.5]], "relaxed_in": "r²SCAN", "starting_structure": "a calculated one from the Alexandria database"}, "values": {"unscreened_plasma_energy_of_free_electrons_eV": 3.38, "least_unscreened_plasma_energy_over_polarisations_eV": 1.96, "polarisation_of_plasmon_and_onset": "across c", "lowest_plasmon_eV": 12.25, "interband_onset_eV": null, "reflectance_percent": {"450 nm": 39, "550 nm": 45, "633 nm": 46, "650 nm": 47}, "permittivity_at_633_nm": {"ε1": 2.0, "ε2": 9.0}, "interband_ε2": {"0.5 eV": 35, "0.75 eV": 27, "1 eV": 16, "1.25 eV": 16, "1.5 eV": 15, "2 eV": 8.9, "3 eV": 9.9, "5 eV": 5.6}, "colour_CIELAB": {"L*": 73, "a*": -1, "b*": 5, "C*": 5}, "sunlight_absorbed_by_an_opaque_piece_percent": 51, "daylight_through_a_10_nm_film_percent": 40, "width_of_hyperbolic_range_eV": 0.0, "absorption_of_a_small_sphere_in_water_um2_per_um3": {"400 to 700 nm": 21, "700 to 1350 nm": 6.9}, "mean_interband_ε2_from_800_to_2500_nm": 21}, "ground_state": {"method": "r²SCAN", "program": "dft", "energy_above_hull_meV_per_atom": 85, "magnetic_order": "none"}, "notes_on_the_results": {"notes": ["The free electrons' plasma energy is 3.38 eV (3.9 across c and 2.0 along c). The plasmon is given for light polarised across c, where the crystal conducts best. That polarisation's ε₁ first rises through zero at 2.55 eV, but with an ε₂ of 8.1 that is too damped to count as a plasmon. The lowest zero that is sharp, or has little loss, is the plasmon at 12.25 eV.", "Up to 8 eV, the mean ε₂ of the transitions between bands has local peaks of 11 at 2.4 eV and 6.5 at 6.2 eV. For light polarised across c, the ε₂ of the transitions between bands is already over 1 at 0.3 eV, the lowest energy that is looked at, so no onset is given. A clear window, in which it stays under 1 just above the plasmon, is looked for only where the plasmon lies under 5 eV.", "At 633 nm, by axis, ε is −3.8 + 11i across c and 14 + 5.9i along c. Depending on the polarisation, it reflects 52% across c and 35% along c, a contrast of 17 points.", "The absorption of a small sphere of it in water has no strong, clear peak between 0.5 and 5 eV, but rises to 67 μm² per μm³ by 5 eV. The sphere's plasmon needs ε₁ near −3.5 and a small ε₂.", "From 0.46 eV to 2.55 eV, ε₁ is negative for one polarisation and positive for another, and that is the widest of several such stretches. But to count as hyperbolic it has to be larger in size than ε₂ in both, and no such range is 0.05 eV wide. Within that stretch it comes nearest at 0.95 eV, where ε is −12 + 22i across c and 5.5 + 9.9i along c."]}, "run_times": {"this_property": ["r²SCAN single point with independent-particle optics (4 atoms, 722 k-points, 361-point k-mesh for the optics, 58 bands, k·p interpolation between the k-points): 17 s on 4 vCPUs (Intel Xeon)."]}}